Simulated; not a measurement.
{"formula": "V0.75Ge0.25O2", "space_group": "Pmma", "property": "random alloy", "of": {"alloy": "V1-xGexO2", "x": 0.25}, "method": {"name": "r²SCAN+U (U = 1 eV on V) on a special quasirandom cell of 48 atoms, at 0 K and without the entropy of mixing; the gap is HSE06's without spin–orbit coupling, from that cell's highest filled level to its lowest empty one", "program": "The DFT code, and icet 4.0 for the arrangement", "known_error": "In our tests on seven magnetic oxides of Ti or V, HSE06's gap was 0.9 to 2.2 eV wider than the measured one."}, "notes": ["The gap is that of one small arrangement, whose outermost levels may lie on a few atoms, so it can differ in a larger cell.", "HSE06 can hold up the moments of an open d shell, and open a false gap in a compound that is really a metal, or make a real gap far too wide.", "r²SCAN+U can choose the wrong magnetic order for an end member, or give one to a crystal that really has none.", "The cell holds only 4 Ge atoms, so it is a rough stand-in for a random alloy.", "The distances are means over each shared site's 6 nearest atoms.", "Ge is spread evenly over 2 kinds of site, though real atoms may prefer one.", "The formation energy is relative to diamond Ge, V's fitted energy and O₂'s fitted energy.", "Our list of phases has no other structure of this formula, so none was compared."], "caution": "Some of these results are doubtful; see the notes after them.", "structure": {"cell": {"a": 6.258, "b": 2.969, "c": 6.263}, "sites": [[{"V": 0.75, "Ge": 0.25}, "2e", 0.25, 0, 0.2471], [{"V": 0.75, "Ge": 0.25}, "2f", 0.25, 0.5, 0.7475], ["O", "2e", 0.25, 0, 0.5501], ["O", "2e", 0.25, 0, 0.9484], ["O", "4j", 0.0509, 0.5, 0.2496]], "relaxed_in": "r²SCAN+U", "starting_structure": "one between the relaxed VO2 and GeO2, both begun in the structure of VO2, which is a calculated one from the Materials Project"}, "values": {"band_gap_eV": 1.79, "mixing_energy_meV_per_atom": -1.3, "interaction_parameter_eV_per_shared_site": -0.021, "formation_energy_eV_per_atom": -2.323, "net_spin_moment_μB_per_atom": 0.25, "mean_sizes_of_spin_moments_in_atomic_spheres_μB": {"V": 0.84}, "density_g_per_cm3": 5.04, "volume_Å3_per_atom": 9.7, "volume_above_vegards_law_percent": -0.3, "mean_nearest_neighbour_distances_Å": {"V–O": 1.93, "Ge–O": 1.9}}, "ground_state": {"method": "r²SCAN+U", "program": "dft", "energy_above_hull_meV_per_atom": 3}, "notes_on_the_results": {"notes": ["Among measured and predicted phases the hull is of VO2 (Pbca) and Ge2VO6 (P4_2/mnm), and lies 4 meV per atom below the end members in this structure, from which the mixing energy is taken.", "The cell's spins were started in the ferromagnetic order that was found for VO2, with its ions' orbitals filled as in the end members. No other start was tried, so a lower state may exist, and a real alloy's spins may be disordered. The mixing energy is taken from each end member's own lowest state, which for GeO2 has no moments.", "A U can give moments to a compound with one d electron that really has none, as it does the metal SrVO₃, and VO₂, whose ions really pair. An end member here has similarly small moments, so the alloy's values may share that doubt.", "The structure is the supercell's average, in VO2's symmetry, and the atoms lie up to 0.06 Å from its sites. A learned potential took the relaxation's first steps, and DFT finished it."]}, "run_times": {"this_property": ["r²SCAN+U single point, 25 runs: from 2 s (6 atoms, 300 k-points, light settings) to 67 s (24 atoms, 100 k-points, spin-polarised, light settings) on 4 vCPUs, summing to 8.5 min.", "r²SCAN+U single point, 8 runs (spin-polarised): from 7 s (24 atoms, 80 k-points, light settings) to 5.0 min (48 atoms, 84 k-points) on 16 vCPUs (AMD EPYC), summing to 6.8 min.", "r²SCAN+U search for the lowest filling of the orbitals, 2 runs (spin-polarised, light settings): 24 s (24 atoms, 18 k-points) and 33 s (6 atoms, 54 k-points) on 4 vCPUs (AMD EPYC).", "r²SCAN+U relaxation, 3 runs (6 atoms): from 16 s (648 k-points, 6 steps) to 26 s (300 k-points, spin-polarised, 7 steps) on 4 vCPUs (AMD EPYC), summing to 60 s.", "r²SCAN+U relaxation, 4 runs (spin-polarised): from 27 s (12 atoms, 160 k-points, 6 steps) to 6.4 min (48 atoms, 50 k-points, 3 steps) on 16 vCPUs (AMD EPYC), summing to 11 min.", "r²SCAN+U single point with band energies, 5 runs (spin-polarised): from 15 s (12 atoms, 330 k-points, bands at 197 k-points) to 14 min (48 atoms, 84 k-points, bands at 176 k-points) on 16 vCPUs (AMD EPYC), summing to 30 min.", "r²SCAN+U single point with band energies (12 atoms, 330 k-points, bands at 7 k-points, spin-polarised): 56 s on 4 vCPUs (AMD EPYC).", "The learned potential PET-MAD, first guess at the structure, which DFT may not use (24 atoms): 11 s on 4 vCPUs (Intel Xeon).", "r²SCAN single point, 4 runs: from 5 s (6 atoms, 648 k-points) to 26 s (24 atoms, 168 k-points) on 4 vCPUs (AMD EPYC), summing to 79 s.", "r²SCAN relaxation, 2 runs (24 atoms, 42 k-points): 9 s (4 steps) and 16 s (7 steps) on 16 vCPUs (AMD EPYC).", "r²SCAN relaxation, 2 runs (24 atoms): 20 s (30 k-points, 2 steps) and 80 s (36 k-points, 9 steps) on 4 vCPUs (AMD EPYC).", "r²SCAN single point with band energies, 2 runs (6 atoms, 648 k-points): 5 s (bands at 3 k-points) and 6 s (bands at 118 k-points) on 4 vCPUs (AMD EPYC).", "The learned potential PET-OMat, relaxations of the shaken end members, with the choice of their supercell (48 atoms): 20 s on 4 vCPUs (Intel Xeon).", "icet and the learned potential PET-OMat, search for a special quasirandom structure, and its relaxation to start DFT from (48 atoms): 18 s on 4 vCPUs (Intel Xeon).", "r²SCAN+U relaxation, unconverged (48 atoms, 50 k-points, spin-polarised, 6 steps): 9.4 min on 16 vCPUs (AMD EPYC).", "HSE06 single point with band energies (48 atoms, 24 k-points, bands at 3 k-points, spin-polarised): 30 min on 32 vCPUs (AMD EPYC).", "Together these used 32 vCPU-hours.", "Its runs, timed or not, include those on its pure end members."]}}